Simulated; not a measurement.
{"reaction": "AlEt2Cl → AlEt2 + Cl", "what": "Loss of Cl from chlorodiethylaluminium as a radical, in the gas", "ligands": {"Et": "ethyl"}, "about": "Each species is calculated as one uncharged molecule in vacuum, in its lowest form found, whatever its form in a real solid, liquid or vapour. Molecules are chosen to fill series, and some have never been made.", "series": ["Loss of X from AlEt2X as a radical, in the gas", "Loss of Cl from AlClZ2 as a radical, in the gas", "Loss of Cl from AlClₙEt₃₋ₙ as a radical, in the gas"], "method": {"program": "The DFT code, in Gaussian basis sets, with all electrons and scalar relativity (X2C).", "structures": "Shapes, conformers and spins were searched with the learned potential OrbMol-v2. The lowest few of each spin were then relaxed in PBE0-D3(BJ), which also gave the harmonic vibrations. That used x2c-TZVPPall on C and H, and the energies' basis on other atoms.", "energies": "Single points on those structures, each with a search for lower electronic states, in x2c-TZVPPall (quadruple zeta from K on) with added diffuse functions, and with no counterpoise correction. Open shells are unrestricted, and so is a singlet where that lowers it. Each species has the spin that is lowest in ωB97M-V, which is the main method. ωB97M(2) is a double hybrid.", "CCSD(T)": "On restricted Hartree–Fock orbitals, in x2c-TZVPPall, plus MP2's change on going to x2c-QZVPPall with added diffuse functions. Hf to Hg instead have cc-pwCVTZ-PP and cc-pwCVQZ-PP, with core potentials. The valence is correlated, with any shells just under it, and the rest is frozen. It isn't extrapolated to a complete basis.", "thermal_terms": "An ideal gas at 1 bar, of rigid rotors with PBE0-D3(BJ)'s unscaled harmonic vibrations. The entropy of modes under about 100 cm⁻¹ is damped by Grimme's formula. Only one conformer counts, so entropies and free energies of floppy molecules are rough. All the methods share these terms, and the spin–orbit shift.", "charges_and_bond_orders": "Intrinsic charges and spin populations come from the DFT code's own form of intrinsic atomic orbitals, and bond orders are Wiberg–Mayer indices in similar orbitals.", "spin_orbit_coupling": "Only degenerate radicals' first-order lowering is counted, from their PBE0 orbitals, or for a free atom from the DFT code's built-in PBE atom."}, "check_against_measurements": "This reaction counts as unchecked, as the check had too few cases like it. On 36 measured main-group bond enthalpies (nearly all to H, halogens or alkyls, and none of them to Ga or In), ωB97M-V is off by a mean of 10 kJ/mol (3.1%), and passes the marks that were set beforehand.", "check_of_the_search": "Of 139 random reactions that were searched again, with 2.5 times the effort and other random starts, 0 of 263 species and 2 of 32 saddles came out over 4 kJ/mol lower. The largest fall in a barrier was 41 kJ/mol (13%). The reaction enthalpies moved by a mean of 0.1 kJ/mol (0.04%). That leaves out 1 whose repeat hadn't ended.", "products_less_reactants": {"enthalpy_at_298_K_kJ_per_mol": {"ωB97M-V": 522.2, "PBE0-D3(BJ)": 499.9, "r²SCAN-D4": 505.3, "ωB97M(2)": 513.9, "CCSD(T)": 508.6}, "agreement": "The 5 values agree on its sign. They span 22 kJ/mol, or 4% of ωB97M-V's.", "its_parts_kJ_per_mol": {"ωB97M-V electronic energy": 530.9, "spin–orbit shift": -3.7, "PBE0-D3(BJ) zero-point energy": -7.7, "heating to 298 K": 2.6}, "PBE0-D3(BJ)_entropy_at_298_K_J_per_mol_K": 131, "ωB97M-V_Gibbs_energy_at_1_bar_kJ_per_mol": {"298 K": 483, "500 K": 456, "700 K": 428}, "D3(BJ)_dispersion's_part_of_PBE0's_value_kJ_per_mol": 5.8}, "the_broken_bond_in_PBE0-D3(BJ)": {"ligand": "Cl", "distances_Å": {"Al–Cl": 2.116}, "bond_order": 0.94, "relaxed_force_constant_N_per_m": 231, "ligand's_intrinsic_charge_e": -0.39, "ligand's_Bader_charge_e": -0.83, "electronic_energy_to_part_the_unrelaxed_fragments_kJ_per_mol": 511, "their_relaxation_afterwards_kJ_per_mol": {"the rest": -3, "the ligand": 0}}, "ceilings_on_the_rate": {"method": "A rough ceiling, as no path was searched: the equilibrium constant, times the rate at which the two products would rejoin if every collision of hard spheres 5 Å across did so, and at most kT/h. A barrier to rejoining, a change of spin or the need to line up makes the real rate lower, perhaps by powers of ten. It's the forward rate alone, in the high-pressure limit, so a small molecule at a reactor's pressure can be far slower, and a surface far faster. The rates aren't checked against measurements, and an error of 10 kJ/mol changes one 8-fold at 300 °C. The methods share their entropies, whose error can be tenfold too, and isn't in the spread.", "200 °C": {"log10_of_the_rate_per_s": {"ωB97M-V": -40.8, "PBE0-D3(BJ)": -38.4, "r²SCAN-D4": -39.0, "ωB97M(2)": -39.9, "CCSD(T)": -39.4}, "spread_across_methods_in_powers_of_ten": 2.5, "in_ωB97M-V": {"set_by": "the products' parting", "ΔH_kJ_per_mol": 523, "log10_of_the_prefactor_of_exp(−ΔH/RT)_per_s": 16.8}}, "300 °C": {"log10_of_the_rate_per_s": {"ωB97M-V": -30.8, "PBE0-D3(BJ)": -28.8, "r²SCAN-D4": -29.3, "ωB97M(2)": -30.0, "CCSD(T)": -29.6}, "spread_across_methods_in_powers_of_ten": 2.0, "in_ωB97M-V": {"set_by": "the products' parting", "ΔH_kJ_per_mol": 523, "log10_of_the_prefactor_of_exp(−ΔH/RT)_per_s": 16.8}}, "400 °C": {"log10_of_the_rate_per_s": {"ωB97M-V": -23.7, "PBE0-D3(BJ)": -22.0, "r²SCAN-D4": -22.4, "ωB97M(2)": -23.1, "CCSD(T)": -22.7}, "spread_across_methods_in_powers_of_ten": 1.7, "in_ωB97M-V": {"set_by": "the products' parting", "ΔH_kJ_per_mol": 523, "log10_of_the_prefactor_of_exp(−ΔH/RT)_per_s": 16.8}}}, "species": [{"species": "AlEt2Cl", "name": "chlorodiethylaluminium", "formula": "C4H10AlCl", "spin": "singlet", "starts_relaxed": {"by the learned potential": 32, "by DFT, until clearly higher": 3}, "in_PBE0-D3(BJ)": {"bonds_to_the_centre": [{"ligand": "Et", "count": 2, "distances_Å": {"Al–C": 1.952}, "bond_order": 0.82, "relaxed_force_constant_N_per_m": 226, "ligand's_intrinsic_charge_e": -0.35}, {"ligand": "Cl", "count": 1, "distances_Å": {"Al–Cl": 2.116}, "bond_order": 0.94, "relaxed_force_constant_N_per_m": 231, "ligand's_intrinsic_charge_e": -0.39}], "angles_degrees": {"C–Al–C": [125], "C–Al–Cl": [117, 118]}, "centre's_charge_e": {"intrinsic": 1.09, "Bader": 2.29}, "dipole_moment_D": 2.15, "highest_filled_level_eV": -7.33, "orbital_gap_eV": 6.66, "zero_point_energy_kJ_per_mol": 343.1, "entropy_at_298_K_J_per_mol_K": 403, "strongest_harmonic_infrared_bands_[cm⁻¹,km/mol]": [[629, 142], [650, 62], [3040, 85], [3105, 56], [3118, 48]], "atoms_Å": "Al 0.000 0.000 0.000; C -1.212 -0.624 2.640; C -1.010 -1.144 1.218; H -0.259 -0.453 3.144; H -1.787 -1.323 3.253; H -1.741 0.331 2.646; H -1.979 -1.345 0.743; H -0.510 -2.121 1.235; C 1.239 0.587 -2.637; C 0.426 -0.441 -1.853; H 0.726 1.549 -2.689; H 2.206 0.776 -2.167; H 1.431 0.261 -3.662; H 0.940 -1.410 -1.845; H -0.525 -0.645 -2.362; Cl 0.682 1.860 0.745"}}, {"species": "AlEt2", "name": "diethylaluminium", "formula": "C4H10Al", "spin": "doublet", "⟨S²⟩_in_ωB97M-V": 0.751, "starts_relaxed": {"by the learned potential": 32, "by DFT, until clearly higher": 3}, "in_PBE0-D3(BJ)": {"bonds_to_the_centre": [{"ligand": "Et", "count": 2, "distances_Å": {"Al–C": 1.98}, "bond_order": 0.86, "relaxed_force_constant_N_per_m": 195, "ligand's_intrinsic_charge_e": -0.36}], "angles_degrees": {"C–Al–C": [116]}, "centre's_charge_e": {"intrinsic": 0.71, "Bader": 1.47}, "centre's_intrinsic_spin_population": 0.8, "dipole_moment_D": 0.56, "highest_filled_level_eV": -4.94, "orbital_gap_eV": 3.11, "zero_point_energy_kJ_per_mol": 335.4, "entropy_at_298_K_J_per_mol_K": 369, "strongest_harmonic_infrared_bands_[cm⁻¹,km/mol]": [[593, 50], [2998, 43], [3034, 138], [3094, 52], [3108, 61]], "atoms_Å": "Al 0.000 0.000 0.000; C 2.149 -1.447 -1.561; C 1.877 -0.430 -0.459; H 1.711 -1.133 -2.512; H 3.218 -1.599 -1.731; H 1.716 -2.421 -1.323; H 2.348 0.534 -0.698; H 2.347 -0.746 0.483; C -1.675 1.776 1.787; C -0.256 1.355 1.421; H -1.692 2.529 2.580; H -2.202 2.197 0.929; H -2.268 0.927 2.134; H 0.337 2.225 1.107; H 0.269 0.959 2.302"}}, {"species": "Cl", "name": "chlorine atom", "formula": "Cl", "smiles": "[Cl]", "spin": "doublet", "⟨S²⟩_in_ωB97M-V": 0.752}], "run_times": ["search over shapes, conformers and spins, with the learned potential OrbMol-v2, 2 runs (15 to 16 atoms): 37 to 121 s each on 4 vCPUs (AMD EPYC, Intel Xeon).", "PBE0-D3(BJ) relaxations and vibrations, in the DFT code (16 atoms): 151 s on 8 vCPUs (Intel Xeon).", "single points in four functionals, with PBE0's charges and bond orders, in the DFT code (16 atoms): 56 s on 8 vCPUs (AMD EPYC).", "PBE0-D3(BJ) relaxations and vibrations, in the DFT code, 2 runs (1 to 15 atoms): 5 to 117 s each on 4 vCPUs (AMD EPYC, Intel Xeon).", "single points in four functionals, with PBE0's charges and bond orders, in the DFT code, 2 runs (1 to 15 atoms): 7 to 72 s each on 4 vCPUs (AMD EPYC, Intel Xeon).", "CCSD(T) in a triple-zeta basis, and MP2 in a quadruple-zeta one, in the DFT code, 2 runs (15 to 16 atoms): 78 to 125 s each on 16 vCPUs (AMD EPYC).", "CCSD(T) in a triple-zeta basis, and MP2 in a quadruple-zeta one, in the DFT code (1 atoms): 4 s on 4 vCPUs (AMD EPYC).", "PBE0-D3(BJ) single points of the two unrelaxed fragments, in the DFT code (15 atoms): 9 s on 4 vCPUs (AMD EPYC)."]}